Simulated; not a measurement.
{"formula": "YPdSn", "space_group": "P-62m", "property": "orbital make-up of the electronic states", "method": {"name": "r²SCAN, with Löwdin's projections of the states", "program": "our DFT code", "known_error": "In our tests on 61 crystals, our DFT code and VASP agreed within 0.05 eV on a centre and 1 point on a share nine times in ten, but another choice of orbitals often changes a share by 10 to 60% of itself, and typically moves a centre by 0.1 eV, or by 0.3 for an early metal's d and 0.7 for a metal's p."}, "notes": ["Our DFT code projects the states on free atoms' orbitals, made orthogonal by Löwdin's method, and our own script averages over energy, so counts and shares are approximate.", "A shell's centre is the mean energy of the middle 80% of its filled states, over all its element's atoms, and its marks are the means around their 10% and 90% points. Its count includes its share of the bonds, so a formally empty shell has one too.", "Energies are from the Fermi level, and states are counted down to −12 eV, or −17 for Y 4d, Sn 5s and Sn 5p. A shell may have gaps between its marks, so its centre is a mean and needn't be a level. Weight in a distant band can pull a mark far out, and the centre too.", "Densities of states are of both spins, and are converged to about 5%, except beside narrow peaks and in dips. Those at the Fermi level are averaged over about 0.1 eV, so beside a steep edge they take in its tail.", "The rest of the states lies in shells that aren't named, such as most elements' outer s, or in no orbital, as between the atoms. Most metals' empty p shells aren't projected on, so their neighbours' counts and shares take in part of that weight.", "The d shell of Y is wide enough to take in part of the neighbours' states, so its weight in the filled states and at the Fermi level can be too high.", "These states are calculated without spin–orbit coupling, which would split Sn 5p."], "caution": "The crystal's structure or ground state is in some doubt; see the notes after the results.", "structure": {"cell": {"a": 7.493, "c": 4.02}, "sites": [["Y", "3f", 0.4072, 0, 0], ["Pd", "1a", 0, 0, 0], ["Pd", "2d", "1/3", "2/3", 0.5], ["Sn", "3g", 0.7427, 0, 0.5]], "relaxed_in": "r²SCAN", "starting_structure": "a calculated one from the Materials Cloud three-dimensional crystals database, as copied in the data set Massive Atomic Diversity"}, "values": {"filled_shells": {"Y 4d": {"electrons_per_atom": 2.0, "centre_eV": -2.4, "lower_mark_eV": -6.2, "upper_mark_eV": -0.4}, "Pd 4d": {"electrons_per_atom": 9.3, "centre_eV": -3.55, "lower_mark_eV": -4.5, "upper_mark_eV": -2.4}, "Sn 5s": {"electrons_per_atom": 1.3, "centre_eV": -7.8, "lower_mark_eV": -9.5, "upper_mark_eV": -3.1}, "Sn 5p": {"electrons_per_atom": 2.9, "centre_eV": -2.82, "lower_mark_eV": -5.4, "upper_mark_eV": -0.6}}, "states_at_the_fermi_level_per_eV_per_atom": 0.33, "mean_states_per_eV_per_atom_in_ranges_from_the_fermi_level": {"−1.5 to 0 eV": 0.51, "−0.3 to 0 eV": 0.39, "0 to 0.3 eV": 0.31, "0 to 1.5 eV": 0.47}, "shares_at_the_fermi_level_percent": {"Y 4d": 42, "Sn 5p": 23, "Pd 4d": 13, "Sn 5s": 3, "the rest": 19}, "states_at_the_fermi_level_per_eV_per_atom_of_its_element": {"Y 4d": 0.42, "Pd 4d": 0.13, "Sn 5s": 0.033, "Sn 5p": 0.23}}, "ground_state": {"method": "r²SCAN", "program": "our DFT code", "energy_above_hull_meV_per_atom": 5, "magnetic_order": "none"}, "notes_on_the_results": {"notes": ["Within 1.5 eV of the Fermi level the density of states, per eV and atom and averaged over about 0.1 eV, is highest (0.70) at +1.45 eV. Within 1.5 eV of the Fermi level it is lowest (0.29) at +0.35 eV.", "The remaining notes are on the crystal's structure and ground state.", "The crystal lies 5 meV per atom above another structure of this formula, one from the Materials Project in space group Pnma."]}, "run_times": {"this_property": ["Our DFT code, r²SCAN single point with density of states (9 atoms, 324 k-points, 1,600-point k-mesh for the density of states): 20 s on 16 vCPUs (AMD EPYC)."]}}